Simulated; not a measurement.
{"formula": "CsMgCrF6", "space_group": "P312", "property": "orbital make-up of the electronic states", "method": {"name": "r²SCAN+U (U = 1 eV on Cr), with Löwdin's projections of the states", "program": "our DFT code", "known_error": "In our tests on eleven compounds of Cr to Ni, VASP's U, which acts on other orbitals than our DFT code's, gave the d states 1 to 9 points more of the valence edge, in one made the lowest empty state another band's, and moved the d states' centre up by up to 0.4 eV and the anion's p down by up to 0.6 in the five where those were compared, while another choice of orbitals often changes a share by 10 to 60% of itself."}, "notes": ["Our DFT code projects the states on free atoms' orbitals, made orthogonal by Löwdin's method, and our own script averages over energy, so counts and shares are approximate.", "A shell's centre is the mean energy of the middle 80% of its filled states, over all its element's atoms, and its marks are the means around their 10% and 90% points. Its count includes its share of the bonds, so a formally empty shell has one too.", "What a shell has below the lowest energy that is counted, as in the 2s bands of N, O and F, is left out, so its count can be short.", "Energies are from the valence-band top, and states are counted down to −12 eV, or −17 for Cs 5p. A shell may have gaps between its marks, so its centre is a mean and needn't be a level. Weight in a distant band can pull a mark far out, and the centre too.", "The U lowers the filled states of the shell that it acts on and raises the empty ones, so these figures depend on its size.", "The shares of the highest filled and the lowest empty state are means over any states that are degenerate with them. Those within 0.3 eV can differ, since a flatter band nearby can outweigh that state.", "The rest of the states lies in shells that aren't named, such as most elements' outer s, or in no orbital, as between the atoms. Most metals' empty p shells aren't projected on, so their neighbours' counts and shares take in part of that weight.", "The empty d shell of Cs isn't projected on, so the other atoms' shares take in part of that weight.", "These states are calculated without spin–orbit coupling, which would split Cs 5p.", "The remaining notes are on the crystal's structure and ground state.", "In our tests on five chlorides and bromides, the gap in r²SCAN with a U was up to 1.5 eV too narrow. We have tested no fluoride, whose gap may be several eV too narrow.", "r²SCAN+U can choose the wrong magnetic order, or give one to a crystal that really has none."], "caution": "The crystal's structure or ground state is in some doubt; see the notes after the results.", "structure": {"cell": {"a": 5.239, "c": 6.565}, "sites": [["Cs", "1a", 0, 0, 0], ["Mg", "1d", "1/3", "2/3", 0.5], ["Cr", "1f", "2/3", "1/3", 0.5], ["F", "6l", 0.3834, 0.0108, 0.3374]], "relaxed_in": "r²SCAN+U (U = 1 eV on Cr)", "starting_structure": "a calculated one from the Alexandria database"}, "values": {"filled_shells": {"Cs 5p": {"electrons_per_atom": 6.0, "centre_eV": -5.93, "lower_mark_eV": -6.2, "upper_mark_eV": -4.2}, "Cr 3d": {"electrons_per_atom": 3.9, "centre_eV": -1.95, "lower_mark_eV": -4.9, "upper_mark_eV": 0.0}, "F 2p": {"electrons_per_atom": 5.7, "centre_eV": -3.5, "lower_mark_eV": -4.9, "upper_mark_eV": -2.5}}, "shares_within_0.3_eV_of_the_valence_band_top_percent": {"Cr 3d": 69, "F 2p": 27, "the rest": 4}, "shares_within_0.3_eV_of_the_conduction_band_bottom_percent": {"Cr 3d": 73, "F 2p": 20, "the rest": 7}, "shares_of_the_highest_filled_state_percent": {"Cr 3d": 68, "F 2p": 29, "the rest": 3}, "shares_of_the_lowest_empty_state_percent": {"Cr 3d": 75, "F 2p": 18, "the rest": 7}, "other_spins_edge_below_the_valence_band_top_eV": 2.21, "other_spins_edge_above_the_conduction_band_bottom_eV": 0.91, "top_and_bottom_have_opposite_spins": false}, "ground_state": {"method": "r²SCAN+U", "program": "our DFT code", "energy_above_hull_meV_per_atom": 17, "magnetic_order": "ferromagnetic", "kind_of_order_is_decided_in_this_method": false}, "notes_on_the_results": {"notes": ["The highest energy at which Cs 5p holds most of the states is −5.90 eV, and the next band begins 0.55 eV above that.", "The remaining notes are on the crystal's structure and ground state.", "The magnetic order is undecided, since the lowest states are too close to rank with confidence."]}, "run_times": {"this_property": ["Our DFT code, r²SCAN+U single point with density of states (9 atoms, 144 k-points, 1,296-point k-mesh for the density of states, spin-polarised): 40 s on 16 vCPUs (Intel Xeon)."]}}